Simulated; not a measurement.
{"material": "amorphous SiO₂/largely crystalline HfO₂ with an oxide layer of 50% Nb and 50% Sn", "family": "dipole layers between amorphous silica and largely crystalline hafnia", "design": {"dopant": "Sn", "codopant": "Nb", "share": 50}, "added_cations_1e14_per_cm2": {"Nb": 3.63, "Sn": 3.63}, "method": "Learned potentials made this structure. NEP89 quenched the two films, and PET-MAD relaxed them, and then, with every mass set to 25 u, melted the middle of the stack at 5000 K, held it at 3200 K for 4.5 ps, cooled it to 1400 K in 9 ps and then to 100 K, and relaxed it. r²SCAN at 500 eV (PAW, Γ point, dipole correction) then relaxed it for up to 12 steps, towards 0.12 eV/Å. Atoms tagged 0 stayed where the potentials put them, and those tagged 2 moved as one body. The undoped stacks' and crystalline oxides' values were calculated beforehand in the DFT code, with the same PAW files. A threshold shift is the vacuum step of a blank, which is the same stack with a layer of HfO₂, less this stack's.", "check_against_measurements": "This method missed its check: for six elements, differences between mean shifts were 0.32 V off, where 0.25 was allowed and predicting no change gives 0.44. That supports a large change's direction, and not its size. The other quantities are unchecked. No measured shift was compared for Nb. No measured shift was compared for Sn.", "limits": "There is no silicon channel, gate metal or fixed charge, and the layer was put at the interface by hand. The potentials have no explicit long-range electrostatics. PET-MAD's energies favour large dipoles more than r²SCAN's do, so it probably exaggerates differences between layers. The slab's free faces can set its gap. The melt's height is fixed by an assumed volume for each oxide, which the added thickness mostly repeats.", "note": "This is one small glass. Its step scatters from glass to glass by 0.6 to 1.2 V, depending on the layer, so only the mean of many is a prediction. A state's shares are as the DFT code divides it among the atoms, and another division would give other shares.", "zero_of_the_shifts": "The blank only adds HfO₂ to HfO₂, which should shift nothing, yet its vacuum step lies 0.26 ± 0.05 V from that of the stack with no layer, for an unknown cause. So the zero of these shifts is unsure by about that much, and those from the blank were mostly more negative than the measured ones. This layer's mean shift is negative from the blank and positive from the stack with no layer, so the calculation doesn't show which way it moves a threshold.", "threshold_shift_of_all_cells_V": {"mean": -0.095, "standard_error": 0.073, "cells": 119, "mean_from_the_stack_with_no_layer": 0.182}, "r2SCAN": {"vacuum_step_hafnia_less_silica_eV": -3.408, "slab_gap_eV": 1.968, "highest_filled_state_shares": {"O": 0.97, "Si": 0.02, "Hf": 0.0, "Sn": 0.01, "Nb": 0.0}, "lowest_empty_state_shares": {"O": 0.42, "Si": 0.01, "Hf": 0.04, "Sn": 0.12, "Nb": 0.41}, "threshold_shift_V": 2.179, "largest_force_left_eV_per_angstrom": 0.111, "dopants": {"Nb": {"effective_coordination_number": 4.09, "oxygen_bond_angstrom": 1.875, "share_of_its_oxygens_on_Si": 0.31, "share_of_its_oxygens_on_Hf": 0.19}, "Sn": {"effective_coordination_number": 5.01, "oxygen_bond_angstrom": 2.025, "share_of_its_oxygens_on_Si": 0.44, "share_of_its_oxygens_on_Hf": 0.28}}, "Si_O_Si_bridges": 41, "oxygens_on_one_Si": 14, "O_O_bonds": 0}, "structure_from_the_learned_potentials": {"cell_angstrom": [10.5, 10.5, 30.0], "elements": "O Si O O Si Si O O O O O Si O Si O Si O O Si O O O O Si Si O Si O Si O Si O O O Si Si O O Si O O O Si O Si O Si Si Si O O O Si Si O O O Si O O O O O O O Si O O O O O O O O O Hf Hf O O O O O O O O Hf O O O O O O O Hf O O O O O O Hf Hf O O O O Hf O Hf Hf O O O Hf Hf O O O O Hf O O O Hf O Hf O O O Hf Hf Hf O Hf O Hf O Hf Hf Hf Hf O O Hf O Sn Nb O Nb O Sn O O Nb O Sn O O O O O O O O Nb O Sn O O O", "tags": "10000011001001100010110110111100101010111001000100110000111000100000101021221112222212211222121221111221111112211112122111212222222222111122111111111111111111111111111111", "positions_angstrom": [[8.356, 9.435, 9.829], [5.124, 1.172, 6.418], [5.323, 3.706, 8.756], [8.865, 1.651, 6.12], [7.66, 2.62, 6.639], [10.136, 1.412, 7.09], [8.386, 9.851, 14.082], [3.59, 0.635, 10.552], [8.237, 4.099, 6.387], [4.528, 6.225, 8.762], [9.707, 5.435, 12.302], [8.641, 9.618, 8.247], [7.549, 8.554, 5.396], [5.125, 6.592, 16.915], [8.0, 1.578, 17.572], [0.167, 6.698, 8.782], [8.772, 8.165, 7.545], [3.753, 8.69, 9.222], [2.904, 9.998, 9.615], [9.89, 0.076, 7.969], [0.304, 7.664, 12.792], [7.423, 3.72, 12.258], [0.75, 8.021, 7.985], [9.736, 6.943, 11.769], [7.252, 10.484, 13.09], [2.434, 0.303, 8.281], [7.363, 8.584, 10.808], [8.252, 7.572, 11.714], [1.954, 4.585, 11.069], [3.224, 4.307, 10.11], [5.025, 7.752, 8.806], [9.002, 6.321, 5.577], [6.341, 1.961, 10.501], [10.246, 2.674, 8.119], [1.592, 4.006, 13.992], [6.013, 2.256, 8.952], [0.774, 1.603, 10.336], [3.163, 4.462, 7.358], [10.395, 2.785, 9.772], [1.643, 5.63, 14.162], [6.68, 9.521, 11.932], [3.552, 1.296, 6.037], [1.809, 5.321, 7.056], [10.169, 1.196, 15.889], [9.44, 5.14, 6.605], [1.423, 5.681, 8.609], [2.34, 0.419, 6.671], [1.716, 6.858, 13.072], [8.935, 7.883, 5.937], [7.305, 10.165, 7.523], [2.749, 7.915, 13.758], [2.204, 8.434, 17.267], [4.047, 4.688, 8.75], [1.264, 8.144, 6.436], [5.156, 1.198, 8.055], [0.493, 4.634, 6.336], [6.22, 7.884, 9.91], [7.656, 2.41, 11.344], [8.917, 2.714, 10.411], [9.471, 5.82, 8.083], [0.996, 1.225, 6.266], [10.416, 8.448, 5.532], [10.275, 4.948, 20.731], [2.024, 6.709, 6.19], [6.22, 2.295, 5.927], [6.49, 9.203, 6.475], [7.465, 2.416, 8.243], [5.609, 8.139, 7.33], [10.278, 7.076, 10.26], [2.268, 9.375, 6.149], [0.578, 4.16, 10.309], [5.518, 10.246, 5.74], [4.326, 5.017, 24.554], [10.344, 3.0, 18.707], [6.81, 10.266, 22.787], [8.285, 3.266, 24.174], [9.249, 6.988, 20.468], [3.083, 1.211, 20.293], [2.245, 4.911, 17.37], [1.56, 3.263, 22.788], [4.328, 8.515, 24.551], [6.807, 3.267, 22.791], [9.533, 3.275, 22.586], [4.328, 1.516, 24.551], [2.208, 3.606, 19.821], [5.695, 5.017, 23.081], [4.286, 10.268, 22.594], [4.872, 5.058, 16.301], [5.948, 0.461, 13.94], [1.56, 6.763, 22.79], [1.886, 1.511, 24.601], [9.58, 1.518, 24.54], [8.249, 1.209, 20.262], [0.447, 5.014, 23.073], [2.087, 6.118, 11.651], [7.14, 8.517, 24.602], [1.885, 5.011, 24.603], [2.236, 6.437, 19.788], [10.417, 6.904, 18.792], [5.506, 1.602, 20.968], [1.471, 1.629, 19.17], [0.45, 8.512, 23.071], [4.282, 6.768, 22.596], [5.077, 5.038, 20.775], [8.344, 8.731, 20.229], [0.533, 10.257, 19.027], [6.671, 1.681, 19.002], [3.611, 10.421, 15.417], [9.224, 2.781, 16.703], [0.45, 1.512, 23.07], [7.141, 1.515, 24.601], [7.325, 4.129, 17.222], [7.458, 3.524, 19.876], [9.554, 10.203, 20.493], [4.021, 3.106, 20.508], [1.886, 8.514, 24.602], [4.787, 6.437, 18.532], [6.809, 6.766, 22.792], [1.563, 10.264, 22.785], [0.953, 5.033, 18.801], [5.422, 8.424, 20.989], [5.054, 3.215, 18.777], [9.579, 5.018, 24.547], [9.29, 3.089, 20.509], [9.58, 8.515, 24.542], [8.286, 6.764, 24.175], [4.28, 3.272, 22.596], [9.533, 6.767, 22.586], [7.138, 5.016, 24.604], [3.031, 3.262, 24.18], [8.286, 10.265, 24.172], [5.698, 1.516, 23.08], [9.536, 10.267, 22.586], [3.033, 10.262, 24.177], [9.84, 4.892, 17.057], [6.405, 4.96, 18.902], [0.048, 3.573, 14.387], [4.099, 6.932, 20.423], [3.032, 6.762, 24.18], [5.698, 8.517, 23.079], [4.549, 10.217, 20.419], [7.705, 6.116, 19.697], [9.329, 7.603, 15.972], [1.426, 8.323, 19.059], [4.448, 7.711, 16.042], [8.85, 4.18, 13.507], [10.177, 10.39, 14.576], [4.983, 2.336, 16.225], [4.443, 1.528, 14.318], [8.076, 2.884, 14.978], [3.392, 3.447, 16.809], [1.95, 3.643, 12.43], [2.66, 3.208, 14.932], [2.865, 8.78, 15.516], [0.213, 1.589, 20.977], [6.313, 3.779, 15.458], [8.019, 1.21, 12.373], [0.431, 0.608, 13.093], [5.257, 3.167, 13.856], [6.752, 6.689, 17.105], [5.616, 0.043, 18.839], [3.149, 8.806, 19.975], [0.33, 8.479, 20.967], [3.169, 1.212, 13.105], [8.53, 6.157, 16.419], [1.697, 9.502, 10.622], [1.874, 0.709, 11.659], [0.965, 9.248, 15.161], [2.374, 1.914, 17.512], [7.774, 5.419, 14.784]]}, "structure_after_r2SCAN": {"cell_angstrom": [10.5, 10.5, 30.0], "elements": "O Si O O Si Si O O O O O Si O Si O Si O O Si O O O O Si Si O Si O Si O Si O O O Si Si O O Si O O O Si O Si O Si Si Si O O O Si Si O O O Si O O O O O O O Si O O O O O O O O O Hf Hf O O O O O O O O Hf O O O O O O O Hf O O O O O O Hf Hf O O O O Hf O Hf Hf O O O Hf Hf O O O O Hf O O O Hf O Hf O O O Hf Hf Hf O Hf O Hf O Hf Hf Hf Hf O O Hf O Sn Nb O Nb O Sn O O Nb O Sn O O O O O O O O Nb O Sn O O O", "tags": "10000011001001100010110110111100101010111001000100110000111000100000101021221112222212211222121221111221111112211112122111212222222222111122111111111111111111111111111111", "positions_angstrom": [[8.361, 9.439, 9.834], [5.124, 1.172, 6.418], [5.323, 3.706, 8.756], [8.865, 1.651, 6.12], [7.66, 2.62, 6.639], [10.136, 1.412, 7.09], [8.357, 9.786, 14.018], [3.551, 0.685, 10.533], [8.237, 4.099, 6.387], [4.528, 6.225, 8.762], [9.545, 5.392, 12.32], [8.641, 9.618, 8.247], [7.549, 8.554, 5.396], [4.845, 6.42, 16.987], [7.5, 1.289, 17.477], [0.167, 6.698, 8.782], [8.772, 8.165, 7.545], [3.753, 8.69, 9.222], [2.906, 10.0, 9.611], [9.89, 0.076, 7.969], [0.25, 7.549, 12.814], [7.271, 3.717, 12.28], [0.75, 8.021, 7.985], [9.669, 6.888, 11.761], [7.204, 10.461, 13.07], [2.434, 0.303, 8.281], [7.351, 8.591, 10.785], [8.221, 7.587, 11.714], [1.956, 4.507, 11.068], [3.228, 4.283, 10.11], [5.025, 7.752, 8.806], [9.002, 6.321, 5.577], [6.316, 1.938, 10.499], [10.246, 2.674, 8.119], [1.451, 3.846, 13.944], [6.013, 2.256, 8.952], [0.647, 1.551, 10.33], [3.163, 4.462, 7.358], [10.333, 2.785, 9.772], [1.534, 5.467, 14.169], [6.64, 9.537, 11.889], [3.552, 1.296, 6.037], [1.809, 5.321, 7.056], [9.944, 1.13, 15.928], [9.44, 5.14, 6.605], [1.423, 5.681, 8.609], [2.34, 0.419, 6.671], [1.631, 6.717, 13.108], [8.935, 7.883, 5.937], [7.305, 10.165, 7.523], [2.631, 7.777, 13.855], [1.837, 8.174, 17.254], [4.047, 4.688, 8.75], [1.264, 8.144, 6.436], [5.156, 1.198, 8.055], [0.493, 4.634, 6.336], [6.217, 7.872, 9.907], [7.594, 2.427, 11.361], [8.865, 2.772, 10.456], [9.471, 5.82, 8.083], [0.996, 1.225, 6.266], [10.416, 8.448, 5.532], [9.772, 4.6, 20.715], [2.024, 6.709, 6.19], [6.22, 2.295, 5.927], [6.49, 9.203, 6.475], [7.465, 2.416, 8.243], [5.609, 8.139, 7.33], [10.265, 7.024, 10.276], [2.268, 9.375, 6.149], [0.568, 4.131, 10.318], [5.518, 10.246, 5.74], [3.725, 4.675, 24.525], [9.849, 2.67, 18.704], [6.209, 9.924, 22.758], [7.684, 2.924, 24.145], [8.754, 6.646, 20.435], [2.537, 0.874, 20.282], [1.903, 4.56, 17.429], [0.959, 2.921, 22.759], [3.727, 8.173, 24.522], [6.206, 2.925, 22.762], [8.932, 2.932, 22.557], [3.727, 1.174, 24.522], [1.674, 3.255, 19.838], [5.094, 4.675, 23.052], [3.684, 9.926, 22.565], [4.605, 4.891, 16.369], [5.918, 0.339, 14.0], [0.959, 6.421, 22.761], [1.285, 1.169, 24.572], [8.979, 1.176, 24.511], [7.727, 0.843, 20.143], [-0.154, 4.671, 23.044], [2.07, 6.018, 11.702], [6.539, 8.175, 24.573], [1.284, 4.668, 24.574], [1.713, 6.134, 19.728], [9.879, 6.565, 18.728], [4.959, 1.268, 20.932], [0.978, 1.305, 19.11], [-0.151, 8.17, 23.042], [3.681, 6.426, 22.567], [4.515, 4.695, 20.776], [7.851, 8.376, 20.112], [0.037, 9.926, 18.986], [6.159, 1.341, 18.882], [3.464, 10.274, 15.518], [8.803, 2.523, 16.747], [-0.151, 1.17, 23.041], [6.54, 1.173, 24.572], [6.986, 3.912, 17.275], [6.916, 3.137, 19.838], [9.036, 9.854, 20.432], [3.498, 2.772, 20.482], [1.285, 8.172, 24.573], [4.387, 6.21, 18.569], [6.208, 6.424, 22.763], [0.962, 9.921, 22.756], [0.512, 4.689, 18.756], [4.868, 8.108, 20.972], [4.518, 2.943, 18.729], [8.978, 4.676, 24.518], [8.759, 2.747, 20.474], [8.979, 8.172, 24.513], [7.685, 6.422, 24.146], [3.679, 2.929, 22.567], [8.932, 6.425, 22.557], [6.537, 4.674, 24.575], [2.43, 2.92, 24.151], [7.685, 9.922, 24.143], [5.096, 1.173, 23.051], [8.935, 9.924, 22.557], [2.432, 9.92, 24.148], [9.53, 4.587, 17.043], [5.932, 4.649, 18.898], [-0.109, 3.43, 14.215], [3.563, 6.616, 20.399], [2.431, 6.42, 24.151], [5.097, 8.174, 23.05], [4.007, 9.896, 20.373], [7.155, 5.709, 19.91], [9.126, 7.398, 16.097], [0.923, 8.011, 18.962], [4.212, 7.582, 16.147], [8.676, 4.167, 13.548], [10.093, 10.41, 14.518], [4.773, 2.166, 16.253], [4.35, 1.305, 14.36], [7.843, 2.811, 14.973], [3.092, 3.136, 16.841], [1.948, 3.513, 12.408], [2.433, 3.002, 14.942], [2.655, 8.653, 15.57], [-0.34, 1.244, 20.947], [6.056, 3.69, 15.448], [7.945, 1.24, 12.424], [0.406, 0.635, 13.084], [5.047, 3.007, 13.881], [6.464, 6.487, 17.252], [5.04, -0.262, 18.77], [2.6, 8.484, 19.958], [-0.205, 8.142, 20.942], [3.129, 0.944, 13.129], [8.271, 5.998, 16.556], [1.708, 9.497, 10.631], [1.83, 0.734, 11.609], [0.796, 9.208, 15.153], [2.021, 1.621, 17.544], [7.525, 5.329, 14.883]]}, "run_times": ["melt and quench of 2 cells with the learned potential PET-MAD, 64 runs (170 atoms): 2,131 to 8,545 s each on 4 vCPUs (AMD EPYC, Intel Xeon).", "r²SCAN relaxation, 128 runs (170 atoms): 104 to 881 s each on 16 vCPUs (AMD EPYC, Intel Xeon).", "HSE06 single point, 3 runs (170 atoms): 659 to 1,040 s each on 16 vCPUs (AMD EPYC, Intel Xeon)."]}